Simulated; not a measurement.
{"formula": "Ag3Mn4ZrO12", "space_group": "Im-3", "property": "electric field gradients and quadrupole couplings", "method": {"name": "r²SCAN+U (U = 1.7 eV on Mn)", "program": "dft", "known_error": "In our tests on 74 crystals, none a known magnet or with a U, 83 quadrupole couplings lay typically 10% from the measured ones, but small ones can be far off, and in four salts with nearly degenerate d orbitals Fe's Mössbauer splittings were mostly 1.6 to 3 times too large."}, "notes": ["The gradients are for atoms at rest. Vzz is the tensor's principal value of largest size. A coupling is the size of eQVzz/h, for the isotope's tabulated quadrupole moment Q (Stone, IAEA, INDC(NDS)-0833, 2021).", "The gradients are those of the magnetic state, whose order, uneven filling of the orbitals or slight distortion can give a site a gradient or an asymmetry that the structure's symmetry forbids. Where it makes a site's atoms differ, the largest is given. An NQR line leaves out the hyperfine field of that order, which would split it.", "The remaining notes are on the crystal's structure and ground state.", "r²SCAN+U can choose the wrong magnetic order, or give one to a crystal that really has none."], "caution": "Some of these results are doubtful; see the notes after them.", "structure": {"cell": {"a": 7.444}, "sites": [["Ag", "6b", 0, 0.5, 0.5], ["Mn", "8c", 0.25, 0.25, 0.25], ["Zr", "2a", 0, 0, 0], ["O", "24g", 0, 0.1823, 0.2751]], "relaxed_in": "r²SCAN+U (U = 1.7 eV on Mn)", "starting_structure": "a calculated one from the Open Quantum Materials Database"}, "values": {"sites": {"Ag": {"Vzz_1e21_V_per_m2": -6.74, "asymmetry": 0.62}, "Mn": {"Vzz_1e21_V_per_m2": -2.13, "asymmetry": 0.0, "Vzz_axis": "along ⟨111⟩", "isotope": "55Mn", "quadrupole_coupling_size_MHz": 17.0, "highest_NQR_line_MHz": 5.11}, "Zr": {"Vzz_1e21_V_per_m2": 0.0}, "O": {"Vzz_1e21_V_per_m2": -5.74, "asymmetry": 0.98, "isotope": "17O", "quadrupole_coupling_size_MHz": 3.55, "highest_NQR_line_MHz": 0.943}}}, "ground_state": {"method": "r²SCAN+U", "program": "dft", "energy_above_hull_meV_per_atom": 118, "magnetic_order": "ferrimagnetic"}, "notes_on_the_results": {"notes": ["Among the atoms of Mn, Vzz lies along 4 different directions.", "By Löwdin's projections, Mn's d orbitals hold 5.00 electrons, and dxy + dx²−y² − (dxz + dyz)/2 − dz² is +0.04, with z along the axis of Vzz. These counts move charge from anions to cations, so they compare only between sites with like neighbours, and to about 0.03 electron. A positive imbalance makes Vzz more positive, but uneven p orbitals, which aren't counted, often outweigh it.", "At Ag and O, a coarser mesh of k-points may change the gradient by up to a quarter, or by 0.04 × 10²¹ V/m² where it is small.", "Where the asymmetry is near 1, Vzz's sign and axis say little.", "The remaining notes are on the crystal's structure and ground state.", "The electrons with a U may settle in several states, and this is the lowest that a search found in this cell.", "The crystal comes out as a metal with its U, which suits insulators: a U favours moments, and an order of charges or orbitals that would open a gap can be missed."]}, "run_times": {"this_property": ["r²SCAN+U single point with electric field gradients, 2 runs (20 atoms, spin-polarised): 15 s (864 k-points) and 37 s (8×8×8 k-mesh) on 16 vCPUs.", "r²SCAN+U single point (20 atoms, 8×8×8 k-mesh, spin-polarised): 33 s on 16 vCPUs (Intel Xeon).", "Together these used 23 vCPU-minutes."]}}